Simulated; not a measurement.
{"formula": "EuTl2", "space_group": "P6_3/mmc", "property": "optical response and colour of a metal", "method": {"name": "r²SCAN", "program": "dft", "known_error": "In our tests on 21 metals, its reflectance near 633 nm missed the measured one by 4 percentage points in the median, but by 19 to 28 in copper, TiN and AuAl₂, and in an earlier test by 38 in VN."}, "notes": ["The spectrum is that of independent particles, without local fields or spin–orbit coupling. The free electrons' damping isn't calculated, but taken as 0.1 eV. The transitions between bands are smeared by 0.1 eV, and their lifetimes, which would smooth peaks and dips, are left out.", "A reflectance is a flat surface's at normal incidence, and the colour is that of its mirror reflection in daylight. They and ε are means over polarisations. The film is free-standing and has that mean ε, and the sunlight is AM1.5G. The sphere is far smaller than the wavelength, and a value for a range is a mean over photon energy.", "The lowest plasmon is taken as the first energy at which ε₁ rises through zero with an ε₂ under 2, or under 5 if that zero is sharp. The strongest peak of energy loss can lie far higher. Over 8 eV ε₁ often grazes zero, so the plasmon can be many eV wide, and another zero could have counted. Its energy hasn't been tested against measurement.", "The remaining notes are on the crystal's structure and ground state.", "r²SCAN puts Eu's filled 4f levels too high, which narrows the gap of a compound of divalent Eu or closes it, and its volume can be 5% too small.", "r²SCAN can choose the wrong magnetic order in a metal."], "caution": "Some of these results are doubtful; see the notes after them.", "values": {"unscreened_plasma_energy_of_free_electrons_eV": 2.06, "least_unscreened_plasma_energy_over_polarisations_eV": 1.66, "polarisation_of_plasmon_and_onset": "across c", "lowest_plasmon_eV": 9.85, "interband_onset_eV": null, "reflectance_percent": {"450 nm": 64, "550 nm": 67, "633 nm": 66, "650 nm": 65}, "permittivity_at_633_nm": {"ε1": -5.2, "ε2": 38}, "interband_ε2": {"0.5 eV": 44, "0.75 eV": 29, "1 eV": 30, "1.25 eV": 32, "1.5 eV": 38, "2 eV": 36, "3 eV": 12, "5 eV": 4.1}, "plasmonic_quality_−ε1/ε2_at_633_nm": 0.14, "colour_CIELAB": {"L*": 85, "a*": -1, "b*": 3, "C*": 3}, "sunlight_absorbed_by_an_opaque_piece_percent": 39, "daylight_through_a_10_nm_film_percent": 16, "width_of_hyperbolic_range_eV": 0.0, "absorption_of_a_small_sphere_in_water_um2_per_um3": {"400 to 700 nm": 14, "700 to 1350 nm": 3.0}, "mean_interband_ε2_from_800_to_2500_nm": 33}, "structure": {"cell": {"a": 5.083, "c": 8.076}, "sites": [["Eu", "2b", 0, 0, 0.25], ["Tl", "4f", "1/3", "2/3", 0.0487]], "relaxed_in": "r²SCAN", "starting_structure": "a measured one from the Crystallography Open Database"}, "ground_state": {"method": "r²SCAN", "program": "dft", "energy_above_hull_meV_per_atom": 0, "magnetic_order": "antiferromagnetic"}, "notes_on_the_results": {"notes": ["The free electrons' plasma energy is 2.06 eV (2.2 across c and 1.7 along c). The plasmon is given for light polarised across c, where the crystal conducts best. That polarisation's ε₁ first rises through zero at 0.30 eV, but with an ε₂ of 41 that is too damped to count as a plasmon. The lowest zero that is sharp, or has little loss, is the plasmon at 9.85 eV.", "Up to 8 eV, the mean ε₂ of the transitions between bands has local peaks of 45 at 0.5 eV and 39 at 1.8 eV. For light polarised across c, the ε₂ of the transitions between bands is already over 1 at 0.3 eV, the lowest energy that is looked at, so no onset is given. A clear window, in which it stays under 1 just above the plasmon, is looked for only where the plasmon lies under 5 eV.", "At 633 nm, depending on the polarisation, it reflects 64% across c and 70% along c, a contrast of 7 points by the unrounded values.", "The absorption of a small sphere of it in water has no strong, clear peak between 0.5 and 5 eV, but rises to 122 μm² per μm³ by 5 eV. The sphere's plasmon needs ε₁ near −3.5 and a small ε₂.", "From 1.85 eV to 1.93 eV, ε₁ is negative for one polarisation and positive for another. But to count as hyperbolic it has to be larger in size than ε₂ in both, and no such range is 0.05 eV wide. Within that stretch it comes nearest at 1.88 eV, where ε is 2.1 + 38i across c and −3.2 + 44i along c.", "These are the figures of the magnetic order that is given, and can change much with that order. The plasma energy and colour can be far off if the moments are false. Its magnetic order, with its orbitals, has less symmetry than the structure, and so adds to any difference between polarisations. Domains, or warmth, would average that part out. r²SCAN misplaces the f levels of Eu, so the transitions from or to them are unreliable.", "The remaining notes are on the crystal's structure and ground state.", "Learned potentials relaxed some other structures of this formula and put them higher, and DFT didn't calculate them, so one may still be lower.", "Spin–orbit coupling takes the ground state's density of states at the Fermi level from 0.20 to 0.26 per eV per atom."]}, "run_times": {"this_property": ["r²SCAN single point with independent-particle optics (12 atoms, 300 k-points, 146 empty bands, spin-polarised): 49 min on 16 vCPUs (AMD EPYC)."]}}